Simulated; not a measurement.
{"formula": "V14WMo", "space_group": "Cmmm", "property": "orbital make-up of the electronic states", "method": {"name": "r²SCAN, with Löwdin's projections of the states", "program": "our DFT code", "known_error": "In our tests on 61 crystals, our DFT code and VASP agreed within 0.05 eV on a centre and 1 point on a share nine times in ten, but another choice of orbitals often changes a share by 10 to 60% of itself, and typically moves a centre by 0.1 eV, or by 0.3 for an early metal's d and 0.7 for a metal's p."}, "notes": ["Our DFT code projects the states on free atoms' orbitals, made orthogonal by Löwdin's method, and our own script averages over energy, so counts and shares are approximate.", "A shell's centre is the mean energy of the middle 80% of its filled states, over all its element's atoms, and its marks are the means around their 10% and 90% points. Its count includes its share of the bonds, so a formally empty shell has one too.", "Energies are from the Fermi level, and states are counted down to −17 eV. A shell may have gaps between its marks, so its centre is a mean and needn't be a level. Weight in a distant band can pull a mark far out, and the centre too.", "Densities of states are of both spins, and are converged to about 5%, except beside narrow peaks and in dips. Those at the Fermi level are averaged over about 0.1 eV, so beside a steep edge they take in its tail.", "The rest of the states lies in shells that aren't named, such as most elements' outer s, or in no orbital, as between the atoms. Most metals' empty p shells aren't projected on, so their neighbours' counts and shares take in part of that weight.", "These states are calculated without spin–orbit coupling, which would split W 5d."], "caution": "The crystal's structure or ground state is in some doubt; see the notes after the results.", "structure": {"cell": {"a": 6.046, "b": 8.568, "c": 8.455}, "sites": [["V", "2a", 0, 0, 0], ["V", "2b", 0.5, 0, 0], ["V", "4e", 0.25, 0.25, 0], ["V", "4f", 0.25, 0.25, 0.5], ["V", "8n", 0, 0.2509, 0.242], ["V", "8o", 0.2494, 0, 0.2475], ["W", "2c", 0.5, 0, 0.5], ["Mo", "2d", 0, 0, 0.5]], "relaxed_in": "r²SCAN", "starting_structure": "a calculated one from the Alexandria database"}, "values": {"filled_shells": {"V 3d": {"electrons_per_atom": 4.0, "centre_eV": -1.43, "lower_mark_eV": -3.1, "upper_mark_eV": -0.3}, "W 5d": {"electrons_per_atom": 5.2, "centre_eV": -2.24, "lower_mark_eV": -3.7, "upper_mark_eV": -0.6}, "Mo 4d": {"electrons_per_atom": 5.5, "centre_eV": -2.2, "lower_mark_eV": -3.7, "upper_mark_eV": -0.6}}, "states_at_the_fermi_level_per_eV_per_atom": 1.17, "mean_states_per_eV_per_atom_in_ranges_from_the_fermi_level": {"−1.5 to 0 eV": 1.63, "−0.3 to 0 eV": 1.38, "0 to 0.3 eV": 1.08, "0 to 1.5 eV": 0.73}, "shares_at_the_fermi_level_percent": {"V 3d": 81, "W 5d": 2, "Mo 4d": 2, "the rest": 14}, "states_at_the_fermi_level_per_eV_per_atom_of_its_element": {"V 3d": 1.08, "W 5d": 0.45, "Mo 4d": 0.44}}, "ground_state": {"method": "r²SCAN", "program": "our DFT code", "energy_above_hull_meV_per_atom": 13, "magnetic_order": "antiferromagnetic"}, "notes_on_the_results": {"notes": ["Within 1.5 eV of the Fermi level the density of states, per eV and atom and averaged over about 0.1 eV, is highest (1.79) at −0.45 eV. It stays above half of that from −1.88 to +0.42 eV, which reaches beyond those 1.5 eV. Within 1.5 eV of the Fermi level it is lowest (0.45) at +0.80 eV.", "The remaining notes are on the crystal's structure and ground state.", "Only some starts reach its moments, and DFT often gives such a metal moments that the real one lacks, so this one's may not be real.", "In its magnetic order, a distortion strains the crystal by up to 0.6%, which is averaged out in the structure that is given."]}, "run_times": {"this_property": ["Our DFT code, r²SCAN single point with density of states (32 atoms, 140 k-points, 728-point k-mesh for the density of states, spin-polarised): 12 min on 16 vCPUs (AMD EPYC)."]}}